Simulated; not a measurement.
{"formula": "BaNb2O3(PO4)2", "space_group": "R-3c", "property": "electric field gradients and quadrupole couplings", "method": {"name": "r²SCAN", "program": "dft", "known_error": "In our tests on 74 crystals, 83 quadrupole couplings of various elements lay typically 10% from the measured ones, and within 25% four times in five, though small ones can be far off."}, "notes": ["The gradients are for atoms at rest. Vzz is the tensor's principal value of largest size. A coupling is the size of eQVzz/h, for the isotope's tabulated quadrupole moment Q (Stone, IAEA, INDC(NDS)-0833, 2021). A site's number counts its element's sites in the structure's order.", "The remaining notes are on the crystal's structure and ground state.", "In a wide-gap oxide of Ti, V, Nb, Ta, Mo or W, the gap in r²SCAN is typically 0 to 15% below the measured edge of absorption, by our tests."], "structure": {"cell": {"a": 5.089, "c": 59.069}, "sites": [["Ba", "6b", 0, 0, 0], ["Nb", "12c", 0, 0, 0.0656], ["P", "12c", 0, 0, 0.2009], ["O", "12c", 0, 0, 0.1754], ["O", "18e", 0.3856, 0, 0.25], ["O", "36f", 0.0138, 0.4339, 0.3765]], "relaxed_in": "r²SCAN", "starting_structure": "a calculated one from the Materials Cloud three-dimensional crystals database, as copied in the data set Massive Atomic Diversity"}, "values": {"sites": {"Ba": {"Vzz_1e21_V_per_m2": 3.04, "asymmetry": 0.0, "isotope": "137Ba", "quadrupole_coupling_size_MHz": 17.4, "highest_NQR_line_MHz": 8.68}, "Nb": {"Vzz_1e21_V_per_m2": -2.21, "asymmetry": 0.0, "Vzz_axis": "along c", "isotope": "93Nb", "quadrupole_coupling_size_MHz": 17.1, "highest_NQR_line_MHz": 2.85}, "P": {"Vzz_1e21_V_per_m2": -3.18, "asymmetry": 0.0}, "O1": {"Vzz_1e21_V_per_m2": 7.37, "asymmetry": 0.0, "isotope": "17O", "quadrupole_coupling_size_MHz": 4.56, "highest_NQR_line_MHz": 1.37}, "O2": {"Vzz_1e21_V_per_m2": 1.65, "asymmetry": 0.55, "isotope": "17O", "quadrupole_coupling_size_MHz": 1.02, "highest_NQR_line_MHz": 0.291}, "O3": {"Vzz_1e21_V_per_m2": 9.2, "asymmetry": 0.04, "isotope": "17O", "quadrupole_coupling_size_MHz": 5.69, "highest_NQR_line_MHz": 1.71}}}, "ground_state": {"method": "r²SCAN", "program": "dft", "energy_above_hull_meV_per_atom": 0, "magnetic_order": "none"}, "notes_on_the_results": {"notes": ["By Löwdin's projections, Nb's d orbitals hold 2.93 electrons, and dxy + dx²−y² − (dxz + dyz)/2 − dz² is −0.01, with z along the axis of Vzz. These counts move charge from anions to cations, so they compare only between sites with like neighbours, and to about 0.03 electron. A positive imbalance makes Vzz more positive, but uneven p orbitals, which aren't counted, often outweigh it."]}, "run_times": {"this_property": ["r²SCAN single point with electric field gradients (32 atoms, 121 k-points): 10 s on 16 vCPUs (AMD EPYC).", "r²SCAN single point (32 atoms, 121 k-points): 12 s on 16 vCPUs (AMD EPYC).", "Together these used 5.9 vCPU-minutes."]}}